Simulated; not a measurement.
{"formula": "C14H15ClN2OPd", "space_group": "P-1", "property": "relaxed structure and formation energy", "method": {"name": "r²SCAN+rVV10", "program": "dft", "known_error": "On molecular and organic crystals with hydrogen in our tests, none with a Hubbard U, it put 14 formation energies 0.1 eV per atom below their measured enthalpies, and made volumes 5% too small, on average. Its competing phases and elements may have used any of our builds. Put on one zero, their energies agreed within 0.13 meV per atom in nine of ten, but about one magnetic run in fifty ended in another state."}, "notes": ["The hull is built from a list of measured and predicted phases of these elements, in the same method. Most of those were relaxed by a learned potential and then loosely by DFT, which in a few left the potential's cell as it was.", "In our tests the cohesive energies of 22 transition metals missed by 0.4 eV per atom on average, and a compound carries its elements' errors in proportion.", "The formation energy leaves out zero-point energy, which matters with so much hydrogen.", "The cohesive energy is relative to free atoms, and not to free molecules.", "An organic compound can lie far above the hull and still keep, since its bonds change only over high barriers.", "The groups are judged by their atoms' distances, and leave out bonds to metals.", "A label such as N1 counts that element's sites, in the structure's order.", "The formation energy is relative to N₂ molecules, H₂ molecules, fcc Pd (ferromagnetic in r²SCAN+rVV10, unlike the real metal; the moments lower that metal by about 10 meV per Pd atom), graphite, O₂ molecules and Cl₂ molecules.", "Our list of phases has no other structure of this formula, so none was compared.", "In a crystal of molecules, the gap in r²SCAN+rVV10 was typically 35 to 45% narrower than by G₀W₀ in our tests."], "values": {"formation_energy_eV_per_atom": -0.088, "energy_above_hull_meV_per_atom": 233, "cohesive_energy_eV_per_atom": 4.83, "band_gap_eV": 2.69, "gap_is_direct": true, "least_direct_gap_eV": 2.69, "density_g_per_cm3": 1.78, "volume_Å3_per_atom": 10.14, "magnetic_order": "none", "covalent_groups_of_non_metals_per_formula_unit": {"C6H7N": 1, "C8H8NO": 1}, "dimensions_of_bonding": 0, "is_polar": false, "nearest_neighbours_Å": {"H–O": 0.99, "H–C": 1.08, "N–C": 1.3, "C–C": 1.38, "Pd–C": 1.98, "H–Cl": 2.12}, "neighbours": {"N1": "2 C at 1.34 and 1.35 Å (118° apart) and 1 Pd at 2.03 Å", "N2": "1 C at 1.30 Å, 1 O at 1.37 Å (C–N–O 118°) and 1 Pd at 1.99 Å", "H1": "1 O at 0.99 Å, facing 1 Cl at 2.12 Å (O–H···Cl 151°)", "H2, H3, H4, H5, H6, H7, H8, H9, H10, H11, H12, H13, H14 and H15": "1 C at 1.08 to 1.10 Å", "Pd": "1 C at 1.98 Å, 2 N at 1.99 and 2.03 Å and 1 Cl at 2.45 Å [PdCN₂Cl square, angles 80 to 96°]", "C1 and C5": "1 H at 1.08 Å, 1 N at 1.34 to 1.35 Å and 1 C at 1.38 Å (N–C–C 122°)", "C2, C3, C6, C8, C9 and C11": "1 H at 1.08 to 1.09 Å and 2 C at 1.38 to 1.40 Å (C–C–C 120 to 121°)", "C4 and C14": "3 C at 1.39 to 1.50 Å", "C7 and C12": "3 H at 1.09 to 1.10 Å and 1 C at 1.49 to 1.50 Å", "C10": "1 N at 1.30 Å and 2 C at 1.45 and 1.49 Å", "C13": "2 C at 1.39 and 1.42 Å (118° apart) and 1 Pd at 1.98 Å", "O": "1 H at 0.99 Å and 1 N at 1.37 Å", "Cl": "1 H at 2.12 Å (bonded to another atom) and 1 Pd at 2.45 Å"}, "lowest_mixture_of_other_formulas": [{"formula": "C", "share_of_atoms": 0.368}, {"formula": "CH4", "space_group": "I-43m", "share_of_atoms": 0.221, "formation_energy_eV_per_atom": -0.258, "structure_is_from": "the Materials Project"}, {"formula": "NH3·H2O", "space_group": "Pbca", "share_of_atoms": 0.206, "formation_energy_eV_per_atom": -0.675}, {"formula": "NH4Cl", "space_group": "P-43m", "share_of_atoms": 0.176, "formation_energy_eV_per_atom": -0.706, "structure_is_from": "the Materials Project"}, {"formula": "Pd", "share_of_atoms": 0.029}], "energy_above_that_mixture_meV_per_atom": 233}, "structure": {"cell": {"a": 9.055, "b": 9.07, "c": 9.977, "alpha": 90.13, "beta": 108.75, "gamma": 115.63}, "sites": [["N", "2i", 0.2209, 0.3055, 0.0781], ["N", "2i", 0.2741, 0.1384, 0.7316], ["H", "2i", 0.0592, 0.1116, 0.6058], ["H", "2i", 0.0948, 0.8019, 0.858], ["H", "2i", 0.1692, 0.4076, 0.5318], ["H", "2i", 0.1663, 0.5842, 0.4543], ["H", "2i", 0.1721, 0.6591, 0.6996], ["H", "2i", 0.1913, 0.5034, -0.0047], ["H", "2i", 0.1893, 0.6217, 0.2186], ["H", "2i", 0.2369, 0.1093, 0.1761], ["H", "2i", 0.2373, 0.211, 0.4059], ["H", "2i", 0.2794, 0.8986, 0.114], ["H", "2i", 0.3258, 0.9791, 0.546], ["H", "2i", 0.3667, 0.5793, 0.5434], ["H", "2i", 0.4455, 0.6342, 0.7914], ["H", "2i", 0.4564, 0.8577, 0.3917], ["H", "2i", 0.4975, 0.958, 0.6807], ["Pd", "2i", 0.2391, 0.2259, 0.8962], ["C", "2i", 0.2052, 0.445, 0.0899], ["C", "2i", 0.206, 0.5106, 0.2156], ["C", "2i", 0.2126, 0.7869, 0.8996], ["C", "2i", 0.2229, 0.4316, 0.3352], ["C", "2i", 0.2308, 0.2245, 0.1909], ["C", "2i", 0.2322, 0.2831, 0.3195], ["C", "2i", 0.2298, 0.5037, 0.4734], ["C", "2i", 0.2582, 0.7099, 0.8106], ["C", "2i", 0.3192, 0.8453, 0.0432], ["C", "2i", 0.4105, 0.1142, 0.7547], ["C", "2i", 0.4145, 0.6967, 0.8629], ["C", "2i", 0.4446, 0.0435, 0.6403], ["C", "2i", 0.4728, 0.238, 0.9959], ["C", "2i", 0.4743, 0.832, 0.0957], ["O", "2i", 0.1549, 0.0938, 0.5939], ["Cl", "2i", 0.0442, 0.8046, 0.2657]], "relaxed_in": "r²SCAN+rVV10", "before_relaxation": {"source": "a measured one from the Crystallography Open Database", "space_group": "P-1", "cell": {"a": 9.129, "b": 9.202, "c": 10.043, "alpha": 90.11, "beta": 108.79, "gamma": 114.27}, "sites": [["N", "2i", 0.2177, 0.3026, 0.0782], ["N", "2i", 0.2697, 0.1366, 0.7334], ["H", "2i", 0.074, 0.105, 0.61], ["H", "2i", 0.1125, 0.7929, 0.8673], ["H", "2i", 0.1554, 0.403, 0.515], ["H", "2i", 0.1782, 0.5705, 0.4582], ["H", "2i", 0.1906, 0.6653, 0.7199], ["H", "2i", 0.2042, 0.5034, 0.0174], ["H", "2i", 0.2049, 0.6067, 0.2277], ["H", "2i", 0.2211, 0.1155, 0.1761], ["H", "2i", 0.2249, 0.2114, 0.391], ["H", "2i", 0.2898, 0.89, 0.1071], ["H", "2i", 0.3326, 0.9885, 0.5587], ["H", "2i", 0.3437, 0.5421, 0.5412], ["H", "2i", 0.4532, 0.6488, 0.8041], ["H", "2i", 0.4762, 0.8696, 0.3895], ["H", "2i", 0.4854, 0.9665, 0.6768], ["Pd", "2i", 0.2339, 0.2235, 0.8964], ["C", "2i", 0.2101, 0.4442, 0.0948], ["C", "2i", 0.2106, 0.5064, 0.2202], ["C", "2i", 0.2173, 0.7831, 0.9035], ["C", "2i", 0.2194, 0.423, 0.3355], ["C", "2i", 0.2203, 0.2177, 0.1877], ["C", "2i", 0.222, 0.2741, 0.316], ["C", "2i", 0.2246, 0.4906, 0.4746], ["C", "2i", 0.2654, 0.7096, 0.8156], ["C", "2i", 0.3235, 0.8424, 0.0454], ["C", "2i", 0.4053, 0.114, 0.7548], ["C", "2i", 0.4224, 0.6997, 0.8658], ["C", "2i", 0.4397, 0.0438, 0.6403], ["C", "2i", 0.4667, 0.2359, 0.9946], ["C", "2i", 0.4788, 0.8317, 0.0962], ["O", "2i", 0.1502, 0.09, 0.5956], ["Cl", "2i", 0.0457, 0.8047, 0.261]]}}, "measured": ["Measured at 100 K: a = 9.129 Å, b = 9.202 Å, c = 10.043 Å, α = 90.11°, β = 108.79° and γ = 114.27° (Vicente et al., Dalton transactions, 2012; COD 7017772). The relaxed volume is 4.1% smaller. In the measured cell, the relaxed fractional coordinates put every atom but H within 0.12 Å of its measured place, and every H within 0.32 Å. A measured place of H is often rough, above all where it was found with X-rays, which hardly see H and put it too near the atom that it is bonded to."], "notes_on_the_results": {"notes": ["DFT reaches this structure both by itself and after a learned potential has taken the relaxation's first steps. No distortion of lower symmetry was looked for, except any that an order of spins or orbitals brings, so the crystal may be unstable against one.", "The strongest bonds, judged by their lengths, form separate PdC₁₄ON₂H₁₅Cl groups, and the shortest contact between those is H–H at 2.23 Å. Between atoms other than H it is O–O at 2.60 Å.", "No moments survive from a start with parallel spins.", "The band gap is direct, at a point near k = (0.36, 0.02, −0.65). The valence bands are as high at the zone-boundary point k = (0.5, 0, 0), to within 0.01 eV. The conduction bands are as low at the zone-boundary point k = (0.5, 0, −0.5), to within 0.01 eV. Here k is in the reciprocal axes of the conventional cell."]}, "run_times": {"relaxation_and_ground_state": ["The learned potential PET-MAD, first guess at the structure, which DFT may not use (68 atoms): 62 s on 4 vCPUs (AMD EPYC).", "r²SCAN+rVV10 single point, 2 runs (68 atoms, 18 k-points, spin-polarised): 11 to 16 s each on 16 vCPUs (AMD EPYC).", "r²SCAN+rVV10 relaxation, 4 runs (68 atoms): from 27 s (12 k-points, 12 steps) to 48 s (18 k-points, 17 steps) on 16 vCPUs, summing to 2.2 min.", "r²SCAN+rVV10 single point with band energies, 2 runs (68 atoms, 18 k-points): 24 s (bands at 18 k-points) and 43 s (bands at 68 k-points) on 16 vCPUs (Intel Xeon).", "Together these used 65 vCPU-minutes."]}}